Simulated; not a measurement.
{"material": "In(101) on BaO(001) (rock salt structure)", "family": "metal films on ceramics with which they would react", "design": {"metal": "In(101)", "substrate": "BaO(001)"}, "interface": "In(101) on BaO(001) (rock salt structure)", "metal_structure": "body-centred tetragonal", "model": "A clean film on a clean face, at 0 K. It is strained to a common cell with at least six of its atoms to a layer, and never to a smaller one or a multiple of that, even where the two lattices match, so it usually meets the face at many different sites. The work of adhesion is the work to part them, or twice the metal's surface energy if that is less. The contact angle follows from it by the Young–Dupré equation.", "method": "r²SCAN+rVV10 with PAW, in the DFT code. The learned potential PET-MAD searched for the face's reconstruction and the film's placing, and DFT relaxed the lowest that it found, with the ceramic's lower half held and the film's outer layers rigid. There is no dipole correction. Each material's crystal, the ceramic's surface energy and the metal's were calculated once beforehand, and aren't among this design's timed runs. The crystals are from the DFT code, and a surface energy whose method isn't given above is from the DFT code.", "check_against_measurements": {"summary": "This method failed its check. On 45 pairs that would react, changes in the work of adhesion were 1.3 J/m² from those of liquid drops, mostly read at second hand, where 0.45 was allowed and predicting none gives 0.94. Under half of the large changes had the right sign. The drops' works were divided by 0.78, for temperature. A real drop lies on the products of its reaction, while this film lies on the unreacted crystal. The angle was not scored, and the height and any barrier are unchecked.", "properties": {}}, "warnings": ["A barrier below about 1 eV may be no barrier at all, since r²SCAN's Fermi level stops near its own conduction edge, which lies up to 0.8 eV below HSE06's."], "work_of_adhesion_J_per_m2": 0.75, "work_to_part_J_per_m2": 0.75, "work_to_part_before_sides_relax_J_per_m2": 1.01, "work_to_part_by_PET_MAD_J_per_m2": 0.48, "given_back_as_sides_relax_J_per_m2": {"film": 0.15, "ceramic": 0.11}, "contact_angle_degrees": 63, "metal_surface_energy_J_per_m2": 0.52, "ceramic_surface_energy_mean_of_both_faces_J_per_m2": 0.56, "first_layer_above_highest_ceramic_atom_angstrom": 2.98, "first_layer_to_nearest_ceramic_atom": {"In–Ba": {"least_angstrom": 3.48, "mean_angstrom": 3.59, "film_atoms": 13, "film_atoms_near_the_least": 13, "near_means_within_angstrom": 0.35}, "In–O": {"least_angstrom": 2.29, "mean_angstrom": 3.47, "film_atoms": 13, "film_atoms_near_the_least": 5, "near_means_within_angstrom": 0.35}}, "in_the_top_angstrom_of_a_cell_of_the_bare_face": "1 Ba and 1 O", "area_angstrom2": 121.8, "film_principal_strains": [0.0172, -0.0305], "angle_as_laid_between_film_shortest_in_plane_bond_and_face_shortest_repeat_degrees": 16.7, "k_mesh": [3, 2, 1], "electron_barrier_with_HSE06_edges_eV": 0.86, "ceramic_HSE06_gap_on_its_mesh_eV": 3.27, "barrier_range_over_the_middle_atoms_eV": 0.78, "barrier_definition": "The bulk's HSE06 conduction edge, lined up on the electrostatic potential at the slab's middle atoms, less the slab's r²SCAN+rVV10 Fermi level. The range is the span of those atoms' line-ups. That span is between single sites of a thin, relaxed slab, and isn't the mean's error. In 173 test designs the innermost atoms alone moved the mean by at most about 0.25 eV.", "structure_relaxed_by_PET_MAD": {"cell_angstrom": [[3.902, 7.803, 0.0], [-11.705, 7.803, 0.0], [0.0, 0.0, 27.998]], "elements": ["Ba", "Ba", "Ba", "Ba", "Ba", "Ba", "Ba", "Ba", "O", "O", "O", "O", "O", "O", "O", "O", "Ba", "Ba", "Ba", "Ba", "Ba", "Ba", "Ba", "Ba", "O", "O", "O", "O", "O", "O", "O", "O", "Ba", "Ba", "Ba", "Ba", "Ba", "Ba", "Ba", "Ba", "O", "O", "O", "O", "O", "O", "O", "O", "In", "In", "In", "In", "In", "In", "In", "In", "In", "In", "In", "In", "In", "In", "In", "In", "In", "In", "In", "In", "In", "In", "In", "In", "In", "In", "In", "In", "In", "In", "In", "In", "In", "In", "In", "In", "In", "In", "In", "In", "In", "In", "In", "In", "In", "In", "In", "In", "In", "In", "In", "In"], "positions_angstrom": [[-5.854, 9.75, 5.5], [-5.854, 13.652, 5.5], [-1.952, 5.848, 5.5], [-1.952, 9.75, 5.5], [-5.854, 5.848, 5.5], [-9.756, 9.75, 5.5], [1.949, 5.848, 5.5], [-1.952, 1.947, 5.5], [-7.83, 11.689, 5.596], [3.875, 7.787, 5.596], [-3.928, 7.787, 5.596], [-3.928, 11.689, 5.596], [-7.83, 7.787, 5.596], [-0.027, 3.886, 5.596], [-0.027, 7.787, 5.596], [-3.928, 3.886, 5.596], [-7.803, 7.803, 8.231], [-7.803, 11.705, 8.231], [-3.902, 3.902, 8.231], [-3.902, 7.803, 8.231], [-3.902, 11.705, 8.231], [0.0, 0.0, 8.231], [0.0, 3.902, 8.231], [0.0, 7.803, 8.231], [-5.852, 9.754, 8.231], [-5.852, 13.656, 8.231], [-1.951, 5.852, 8.231], [-1.951, 9.754, 8.231], [-5.852, 5.852, 8.231], [-9.754, 9.754, 8.231], [1.951, 5.852, 8.231], [-1.951, 1.951, 8.231], [-5.846, 9.632, 11.055], [-5.755, 13.7, 10.974], [-1.988, 5.858, 11.09], [-2.03, 9.698, 10.97], [-5.838, 5.965, 11.081], [-9.698, 9.742, 11.096], [1.843, 5.762, 11.018], [-1.83, 2.023, 11.004], [-7.786, 11.7, 11.179], [-11.674, 7.784, 11.199], [-3.881, 7.789, 10.804], [-3.876, 11.72, 11.178], [-7.782, 7.811, 10.805], [0.019, 3.893, 10.8], [-0.007, 7.814, 11.202], [-3.874, 3.88, 11.171], [-7.561, 11.873, 13.454], [-5.968, 17.787, 14.691], [-7.81, 15.383, 13.462], [-6.212, 21.172, 14.603], [-9.218, 17.944, 14.608], [-11.716, 15.845, 13.481], [-9.638, 21.176, 14.688], [-11.876, 19.235, 13.436], [-11.026, 24.239, 14.352], [-13.256, 21.716, 14.682], [-15.608, 19.463, 13.495], [-14.352, 24.718, 14.593], [-4.899, 14.547, 14.488], [-3.973, 18.265, 17.143], [-6.434, 15.824, 17.142], [-8.601, 13.441, 17.163], [-7.386, 18.925, 17.15], [-9.75, 16.327, 17.09], [-8.122, 21.922, 17.202], [-10.81, 19.332, 17.104], [-13.012, 17.021, 16.848], [-11.429, 22.412, 17.15], [-14.026, 19.915, 17.076], [-12.415, 25.413, 17.046], [-14.843, 22.984, 17.218], [-5.503, 12.751, 16.96], [-2.047, 18.847, 19.799], [-4.448, 16.446, 19.799], [-6.849, 14.045, 19.799], [-5.348, 19.448, 19.799], [-7.749, 17.046, 19.799], [-10.15, 14.646, 19.799], [-8.65, 20.048, 19.799], [-11.051, 17.647, 19.799], [-9.55, 23.049, 19.799], [-11.951, 20.648, 19.799], [-14.352, 18.247, 19.799], [-12.851, 23.649, 19.799], [-15.252, 21.248, 19.799], [-3.632, 19.989, 22.498], [-6.033, 17.588, 22.498], [-8.434, 15.187, 22.498], [-6.934, 20.59, 22.498], [-9.334, 18.189, 22.498], [-11.736, 15.788, 22.498], [-10.235, 21.19, 22.498], [-12.636, 18.789, 22.498], [-11.135, 24.191, 22.498], [-13.536, 21.79, 22.498], [-15.937, 19.389, 22.498], [-2.732, 16.988, 22.498], [-5.133, 14.587, 22.498]]}, "structure_relaxed_by_DFT": {"cell_angstrom": [[3.902, 7.803, 0.0], [-11.705, 7.803, 0.0], [0.0, 0.0, 27.998]], "elements": ["Ba", "Ba", "Ba", "Ba", "Ba", "Ba", "Ba", "Ba", "O", "O", "O", "O", "O", "O", "O", "O", "Ba", "Ba", "Ba", "Ba", "Ba", "Ba", "Ba", "Ba", "O", "O", "O", "O", "O", "O", "O", "O", "Ba", "Ba", "Ba", "Ba", "Ba", "Ba", "Ba", "Ba", "O", "O", "O", "O", "O", "O", "O", "O", "In", "In", "In", "In", "In", "In", "In", "In", "In", "In", "In", "In", "In", "In", "In", "In", "In", "In", "In", "In", "In", "In", "In", "In", "In", "In", "In", "In", "In", "In", "In", "In", "In", "In", "In", "In", "In", "In", "In", "In", "In", "In", "In", "In", "In", "In", "In", "In", "In", "In", "In", "In"], "positions_angstrom": [[-5.854, 9.75, 5.5], [-5.854, 13.652, 5.5], [-1.952, 5.848, 5.5], [-1.952, 9.75, 5.5], [-5.854, 5.848, 5.5], [-9.756, 9.75, 5.5], [1.949, 5.848, 5.5], [-1.952, 1.947, 5.5], [-7.83, 11.689, 5.596], [3.875, 7.787, 5.596], [-3.928, 7.787, 5.596], [-3.928, 11.689, 5.596], [-7.83, 7.787, 5.596], [-0.027, 3.886, 5.596], [-0.027, 7.787, 5.596], [-3.928, 3.886, 5.596], [-7.803, 7.803, 8.231], [-7.803, 11.705, 8.231], [-3.902, 3.902, 8.231], [-3.902, 7.803, 8.231], [-3.902, 11.705, 8.231], [0.0, 0.0, 8.231], [0.0, 3.902, 8.231], [0.0, 7.803, 8.231], [-5.852, 9.754, 8.231], [-5.852, 13.656, 8.231], [-1.951, 5.852, 8.231], [-1.951, 9.754, 8.231], [-5.852, 5.852, 8.231], [-9.754, 9.754, 8.231], [1.951, 5.852, 8.231], [-1.951, 1.951, 8.231], [-5.842, 9.638, 11.04], [-5.753, 13.71, 10.946], [-1.978, 5.845, 11.065], [-2.041, 9.697, 10.944], [-5.832, 5.97, 11.044], [-9.69, 9.743, 11.051], [1.847, 5.762, 11.01], [-1.833, 2.011, 10.982], [-7.777, 11.69, 11.071], [-11.663, 7.795, 11.095], [-3.883, 7.777, 10.778], [-3.869, 11.735, 11.078], [-7.779, 7.82, 10.776], [0.012, 3.905, 10.774], [-0.006, 7.813, 11.103], [-3.866, 3.877, 11.074], [-7.544, 11.906, 13.362], [-6.003, 17.956, 14.576], [-7.798, 15.415, 13.376], [-6.24, 21.308, 14.56], [-9.202, 17.982, 14.524], [-11.784, 15.871, 13.407], [-9.806, 21.229, 14.652], [-11.874, 19.199, 13.341], [-11.161, 24.259, 14.284], [-13.321, 21.641, 14.597], [-15.626, 19.504, 13.409], [-14.398, 24.74, 14.532], [-4.946, 14.605, 14.43], [-4.04, 18.289, 17.008], [-6.523, 15.889, 16.956], [-8.575, 13.453, 17.04], [-7.474, 19.02, 16.992], [-9.757, 16.345, 16.981], [-8.132, 21.982, 17.058], [-10.919, 19.329, 16.943], [-13.046, 17.024, 16.74], [-11.5, 22.457, 17.03], [-14.1, 19.896, 16.944], [-12.461, 25.458, 16.942], [-14.867, 23.0, 17.062], [-5.524, 12.79, 16.884], [-2.112, 18.857, 19.577], [-4.513, 16.456, 19.577], [-6.914, 14.055, 19.577], [-5.413, 19.458, 19.577], [-7.814, 17.056, 19.577], [-10.215, 14.656, 19.577], [-8.714, 20.058, 19.577], [-11.116, 17.657, 19.577], [-9.615, 23.059, 19.577], [-12.016, 20.658, 19.577], [-14.417, 18.257, 19.577], [-12.916, 23.659, 19.577], [-15.317, 21.258, 19.577], [-3.697, 19.999, 22.276], [-6.098, 17.598, 22.276], [-8.499, 15.197, 22.276], [-6.998, 20.6, 22.276], [-9.399, 18.199, 22.276], [-11.8, 15.798, 22.276], [-10.3, 21.2, 22.276], [-12.701, 18.799, 22.276], [-11.2, 24.201, 22.276], [-13.601, 21.8, 22.276], [-16.002, 19.399, 22.276], [-2.797, 16.998, 22.276], [-5.198, 14.597, 22.276]]}, "notes_on_the_results": {"warnings": ["By PET-MAD's energies of known phases, these two would react, by 0.05 eV an atom. This is their contact before any new phase has grown."]}, "run_times": ["search of a film's placings with PET-MAD (100 atoms): 78 s on 16 vCPUs (AMD EPYC).", "r²SCAN+rVV10 relaxation of a slab, 5 runs (48 to 100 atoms): 37 to 426 s each on 16 vCPUs (AMD EPYC, Intel Xeon).", "r²SCAN+rVV10 relaxation of a joined cell (100 atoms): 420 s on 16 vCPUs (Intel Xeon).", "r²SCAN+rVV10 relaxation of a bare slab, 2 runs (48 atoms): 79 to 181 s each on 16 vCPUs (AMD EPYC).", "r²SCAN+rVV10 relaxation of a bare film in the DFT code, 2 runs (52 atoms): 255 to 320 s each on 16 vCPUs (AMD EPYC, Intel Xeon).", "r²SCAN+rVV10 single point of a crystal (2 atoms): 4 s on 16 vCPUs (AMD EPYC).", "HSE06 single point of a crystal (2 atoms): 10 s on 16 vCPUs (AMD EPYC).", "r²SCAN+rVV10 single point of a joined cell (100 atoms): 63 s on 16 vCPUs (AMD EPYC)."]}